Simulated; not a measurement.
{"formula": "V2Ru2SbAs", "space_group": "Pm", "property": "spin–orbit splittings at the band edges", "method": {"name": "r²SCAN with spin–orbit coupling", "program": "dft", "known_error": "In our tests on 11 semiconductors with no atom heavier than tellurium, r²SCAN's split-off energies were typically 5% under the measured ones (in Carrier and Wei, arXiv:cond-mat/0403409), while its gaps are usually too narrow, and its spin splittings have had only one test against measurement (Sakano et al., arXiv:1205.3005)."}, "notes": ["The bands, and so the gap, were made self-consistent with spin–orbit coupling, with no atom moved.", "Coordinates of k are in the reciprocal axes of the conventional cell."], "caution": "The crystal's structure or ground state is in some doubt; see the notes after the results.", "structure": {"cell": {"a": 10.185, "b": 4.15, "c": 10.217, "beta": 109.51}, "sites": [["V", "1a", 0, 0, 0], ["V", "1a", 0.242, 0, 0.7532], ["V", "1a", 0.4926, 0, 0.5073], ["V", "1a", 0.7467, 0, 0.2662], ["V", "1b", 0.1206, 0.5, 0.3916], ["V", "1b", 0.3717, 0.5, 0.1315], ["V", "1b", 0.6155, 0.5, 0.877], ["V", "1b", 0.8737, 0.5, 0.6303], ["Ru", "1a", 0.0005, 0, 0.7535], ["Ru", "1a", 0.2406, 0, 0.512], ["Ru", "1a", 0.5038, 0, 0.2649], ["Ru", "1a", 0.7448, 0, 0.0053], ["Ru", "1b", 0.1241, 0.5, 0.1209], ["Ru", "1b", 0.3632, 0.5, 0.8738], ["Ru", "1b", 0.6103, 0.5, 0.6243], ["Ru", "1b", 0.8724, 0.5, 0.393], ["Sb", "1a", 0.2458, 0, 0.2593], ["Sb", "1a", 0.4936, 0, 0.0074], ["Sb", "1a", 0.7453, 0, 0.7536], ["Sb", "1b", 0.8743, 0.5, 0.1364], ["As", "1a", 0.9943, 0, 0.5075], ["As", "1b", 0.1194, 0.5, 0.8762], ["As", "1b", 0.3671, 0.5, 0.6304], ["As", "1b", 0.6212, 0.5, 0.3842]], "relaxed_in": "r²SCAN", "starting_structure": "a calculated one from the Open Quantum Materials Database"}, "values": {"r²SCAN_gap_without_the_coupling_eV": 0.35, "r²SCAN_gap_with_the_coupling_eV": 0.35, "valence_top_at": "zone-boundary point k = (0.5, 0.5, −0.5)", "conduction_bottom_at": "zone-boundary point k = (0, 0.5, 0)", "valence_spin_splitting_meV": 0, "valence_spin_splitting_coefficient_α_eV_Å": "under 0.05", "conduction_spin_splitting_meV": 0, "conduction_spin_splitting_coefficient_α_eV_Å": "under 0.05"}, "ground_state": {"method": "r²SCAN", "program": "dft", "energy_above_hull_meV_per_atom": 42, "magnetic_order": "none"}, "notes_on_the_results": {"notes": ["Without the coupling, neither edge is a threefold level that lies clear of the other bands, so no split-off energy is given.", "Spins at the valence edge: the band's two branches lie within 1 meV of each other. Near the zone-boundary point k = (0.5, 0.5, −0.5) they have no splitting that is linear in k, or one with a coefficient under 0.05 eV Å. The fit gives about 0.041, which is too small to be resolved here.", "Spins at the conduction edge: the band's two branches lie within 1 meV of each other. Near the zone-boundary point k = (0, 0.5, 0) they have no splitting that is linear in k, or one with a coefficient under 0.05 eV Å. The fit gives about 0.005, which is too small to be resolved here.", "The remaining notes are on the crystal's structure and ground state.", "In r²SCAN, a gap as narrow as this crystal's is often half the real one, or less."]}, "run_times": {"this_property": ["r²SCAN+SOC single point with band energies (24 atoms, 40 k-points, with a search for the band edges over many further k-points): 2.8 min on 16 vCPUs (AMD EPYC)."]}}